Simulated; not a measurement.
{"formula": "RbSrSbCl6", "space_group": "P312", "property": "relaxed structure and formation energy", "method": {"name": "r²SCAN+rVV10", "program": "dft"}, "notes": ["A learned potential took the relaxation's first steps, and DFT finished it. No distortion of lower symmetry was looked for, except any that an order of spins or orbitals brings, so the crystal may be unstable against one.", "The values with spin–orbit coupling rest on a further run, with no atom moved. All the others leave it out.", "The hull is built from a list of measured and predicted phases of these elements, in the same method. Most of those were relaxed by a learned potential and then loosely by DFT, which in a few left the potential's cell as it was.", "The formation energy is relative to bcc Rb, fcc Sr (ferromagnetic in r²SCAN+rVV10, unlike the real metal; the moments lower that metal by about 8 meV per Sr atom), rhombohedral Sb and Cl₂ molecules.", "Our list of phases has no other structure of this formula, so none was compared.", "The gap of a halide in r²SCAN+rVV10 is typically 25 to 35% too narrow, by our tests.", "With spin–orbit coupling a gap in r²SCAN+rVV10 is usually too narrow, so it needn't be nearer the real one than the gap without."], "values": {"formation_energy_eV_per_atom": -1.932, "energy_above_hull_meV_per_atom": 70, "cohesive_energy_eV_per_atom": 3.43, "band_gap_eV": 3.79, "gap_is_direct": false, "least_direct_gap_eV": 3.81, "density_g_per_cm3": 2.75, "volume_Å3_per_atom": 34.03, "magnetic_order": "none", "formation_energy_with_spin_orbit_eV_per_atom": -1.927, "band_gap_with_spin_orbit_eV": 3.49, "least_direct_gap_with_spin_orbit_eV": 3.51, "dimensions_of_bonding": 3, "is_polar": false, "nearest_neighbours_Å": {"Sb–Cl": 2.67, "Sr–Cl": 2.88, "Rb–Cl": 3.24}, "neighbours": {"Rb": "6 Cl at 3.24 Å [RbCl₆ octahedron, angles 84 to 93°]", "Sr": "6 Cl at 2.88 Å [SrCl₆ octahedron, angles 77 to 95°]", "Sb": "6 Cl at 2.67 Å [SbCl₆ octahedron, angles 85 to 95°]", "Cl": "1 Sb at 2.67 Å, 1 Sr at 2.88 Å and 1 Rb at 3.24 Å"}, "lowest_mixture_of_other_formulas": [{"formula": "RbSb2Cl7", "space_group": "P-1", "share_of_atoms": 0.556, "formation_energy_eV_per_atom": -1.367, "structure_is_by_analogy": true}, {"formula": "RbSr2Cl5", "space_group": "P2_1/c", "share_of_atoms": 0.444, "formation_energy_eV_per_atom": -2.795, "structure_is_from": "the Materials Project"}], "energy_above_that_mixture_meV_per_atom": 70}, "structure": {"cell": {"a": 7.294, "c": 6.647}, "sites": [["Rb", "1a", 0, 0, 0], ["Sr", "1d", "1/3", "2/3", 0.5], ["Sb", "1f", "2/3", "1/3", 0.5], ["Cl", "6l", 0.382, 0.0225, 0.7311]], "relaxed_in": "r²SCAN+rVV10", "before_relaxation": {"source": "a calculated one from the Alexandria database", "space_group": "P312", "cell": {"a": 7.358, "c": 7.159}, "sites": [["Rb", "1a", 0, 0, 0], ["Sr", "1d", "1/3", "2/3", 0.5], ["Sb", "1f", "2/3", "1/3", 0.5], ["Cl", "6l", 0.3796, 0.0232, 0.7154]]}}, "notes_on_the_results": {"notes": ["Through its 6 Cl, Sr shares edges with 3 Sb. Through its 6 Cl, Sb shares edges with 3 Sr. That count leaves out Rb.", "No moments survive from a start with parallel spins.", "The band gap is indirect, from A to a point near k = (0.33, 0.33, 0.24). The least direct gap lies at a point near k = (0.33, 0.33, 0.24). Here k is in the reciprocal axes of the conventional cell."], "on_the_method": {"known_error": "On compounds with a large volume per atom in our tests, it missed measured formation enthalpies by 0.06 eV per atom and volumes by 1.7% on average. Its competing phases and elements may have used any of our builds. Put on one zero, their energies agreed within 0.13 meV per atom in nine of ten, but about one magnetic run in fifty ended in another state."}}, "run_times": {"relaxation_and_ground_state": ["The learned potential PET-MAD, first guess at the structure, which DFT may not use (9 atoms): 14 s on 4 vCPUs (Intel Xeon).", "r²SCAN+rVV10 single point, 3 runs (9 atoms): from 4 s (3×3×3 k-mesh) to 14 s (150 k-points) on 4 vCPUs, summing to 28 s.", "r²SCAN+rVV10 relaxation (9 atoms, 4×4×4 k-mesh, 8 steps): 17 s on 16 vCPUs (Intel Xeon).", "r²SCAN+rVV10 relaxation (9 atoms, 4×4×4 k-mesh, 2 steps): 12 s on 4 vCPUs (Intel Xeon).", "r²SCAN+rVV10 single point with band energies (9 atoms, 4×4×4 k-mesh, bands at 49 k-points): 14 s on 16 vCPUs (Intel Xeon).", "r²SCAN+rVV10 single point with band energies, 2 runs (9 atoms, 4×4×4 k-mesh): 8 s (bands at 16 k-points) and 9 s (bands at 6 k-points) on 4 vCPUs (AMD EPYC).", "r²SCAN+rVV10+SOC single point with band energies, 2 runs (9 atoms, 3×3×3 k-mesh): 7 s (with a search for the band edges over many further k-points) and 10 s (bands at 8 k-points) on 16 vCPUs.", "Together these used 18 vCPU-minutes."]}}